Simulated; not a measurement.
{"formula": "Co2NiPtAl4", "space_group": "R-3m", "property": "magnetocrystalline anisotropy and orbital moments", "method": {"name": "r²SCAN with spin–orbit coupling, in the projected form, by second variation, summed by tetrahedra", "program": "dft", "known_error": "On 20 ferromagnetic metals in our tests, given their measured structures and orders, it had the measured easy direction for 16 and the anisotropy constant within a factor of two for 10, but another order can reverse its sign. r²SCAN has no unique form for spins that can tilt. On 60 random magnets with small cells, in the DFT code but with smearing, older PAW data and coarser k-meshes, the spin–orbit part in its multicollinear form, which we trust less, differed from the projected form's by a median of 21%, and had the other sign for 6. In the projected form, second variation came within 10% of self-consistent runs for 56 of the 58 of those that had both."}, "notes": ["With so heavy an element, second variation can be a third off a self-consistent result.", "The anisotropy is for 0 K, and includes the dipolar energy. We haven't tested the orbital moments against measurements.", "An element's sites are numbered as they come in the structure.", "The remaining notes are on the crystal's structure and ground state.", "r²SCAN puts the magnetic metals Cr, Fe and Co too low in energy beside many of their compounds, so one that has been made can seem unstable, most of all where that element is among its competing phases.", "r²SCAN can give a metal moments that are too large, or that the real one lacks, and can choose the wrong order."], "structure": {"cell": {"a": 4.124, "c": 20.251}, "sites": [["Co", "6c", 0, 0, 0.2508], ["Ni", "3a", 0, 0, 0], ["Pt", "3b", 0, 0, 0.5], ["Al", "6c", 0, 0, 0.1212], ["Al", "6c", 0, 0, 0.3721]], "relaxed_in": "r²SCAN", "starting_structure": "a calculated one from the Alexandria database"}, "values": {"anisotropy_constant_MJ_per_m3": -0.31, "anisotropy_energy_meV_per_magnetic_atom": -0.098, "easy_plane_at_right_angles_to": "c", "direction_is_clear_of_the_k_point_error": true, "field_that_turns_it_out_of_the_plane_T": 2.7, "spin_magnetisation_T": 0.3, "orbital_moments_μB": {"spins along c": {"Co": 0.031, "Ni": 0.016, "Pt": 0.015, "Al1": -0.005, "Al2": -0.001}, "spins along a": {"Co": 0.032, "Ni": 0.014, "Pt": 0.017, "Al1": -0.003, "Al2": -0.003}}}, "ground_state": {"method": "r²SCAN", "program": "dft", "energy_above_hull_meV_per_atom": 7, "magnetic_order": "ferromagnetic"}, "notes_on_the_results": {"notes": ["Spin–orbit coupling is added to the collinear state by second variation. In r²SCAN the spin moments within atomic spheres are Co 1.22, Ni 0.37, Pt 0.11 μB. The magnetic atoms are taken to be those of Co.", "The spins lie in the plane at right angles to c. Along c they cost 0.098 meV per magnetic atom more, so K = −0.315 MJ/m³, to within about 0.107 from the k-points and how they are summed.", "In meV per magnetic atom, the energy along a less that along c is made of −0.086 from spin–orbit coupling in second variation with smearing, −0.012 from removing the smearing and +0.000 from the dipolar fields between the atoms (without a sample's shape). Half the change in each element's spin–orbit energy is Co −0.005, Ni +0.010, Pt −0.080, Al +0.000. That splits what two elements cause together equally between them, and would add up to the first part if second order were exact.", "Orbital moments are means over a site's atoms, projected on orthogonalised (Löwdin) atomic orbitals, in second variation, and positive where parallel to the atom's spin.", "As a magnet it has no easy axis, and so no magnetic hardness.", "The dipolar part is summed over the spin density of the run without spin–orbit coupling. It leaves out each atom's field on itself, taking an atom to be all the points that lie nearest to it.", "In its projected form, r²SCAN sees the spin density only along the direction that is being tested, so a tilt of the spins away from that direction has no exchange field.", "The finest k-mesh has 13,500 points. The directions' energies are summed on it by tetrahedra, which have no smearing but converge more slowly with the k-mesh. The density, the spin and orbital moments and the elements' shares have a Gaussian smearing of 0.1 eV. The PAW data and the cutoff, of 627 eV, are the defaults of the DFT code."]}, "run_times": {"this_property": ["r²SCAN single point (8 atoms, 500 k-points, spin-polarised): 20 s on 4 vCPUs (Intel Xeon).", "NumPy and SciPy, dipolar sum over the spin density: 4 s on 4 vCPUs (Intel Xeon).", "r²SCAN single point with force-theorem magnetic anisotropy, continued from the converged state, 2 runs (8 atoms, 500 k-points, spin-polarised): 2.8 min (4,000-point k-mesh for the non-self-consistent bands) and 11 min (13,500-point k-mesh for the non-self-consistent bands) on 4 vCPUs (Intel Xeon).", "Together these used 55 vCPU-minutes."]}}